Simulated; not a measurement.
{"formula": "Ca2PdO4", "space_group": "Pbam", "property": "phonon spectrum", "method": {"name": "harmonic phonons by finite displacements in r²SCAN", "program": "The DFT code for the forces and phonopy 4.13 for the interpolation, with our own scripts for the force constants and sums", "known_error": "In our tests of r²SCAN on insulators without moments, the highest optical frequency at Γ, without any longitudinal shift, was typically 1.3% from the measured one (91 crystals) and the entropy at 298 K 1.2% (62), with nine in ten within about 6 and 4%, but one soft polar mode was 30% too low."}, "notes": ["The force constants are from frozen waves at 9 distinct wavevectors, on a superlattice that is at least 12 Å across.", "The LO–TO splitting is from Born charges and ε∞ found by perturbation theory with r²SCAN.", "The optical frequencies at Γ are without the shift of the longitudinal modes.", "The sums over the modes are given whether or not the crystal survives to each temperature, and leave out anharmonicity and thermal expansion.", "An instability between the calculated wavevectors could be missed, as could a weak one to a uniform strain.", "The Debye temperature is that of a Debye spectrum with the same mean frequency, and can lie far from the usual one, which rests on the sound waves.", "The dispersion's lines are in the reciprocal axes of the conventional cell, and run from Γ up to the wave that doubles the primitive cell. A point with * is interpolated, which is least sure for the lowest branches, and can make a real mode imaginary. At ζ = 0 the longitudinal modes have their shift for that direction.", "Wavevectors q are in the reciprocal axes of the conventional cell."], "caution": "The crystal's structure or ground state is in some doubt; see the notes after the results.", "values": {"has_imaginary_modes": false, "highest_frequency_cm-1": 625, "optical_frequencies_at_gamma_cm-1": [115, 117, 124, 127, 157, 172, 185, 205, 208, 210, 213, 226, 228, 279, 296, 338, 342, 380, 389, 392, 401, 410, 418, 421, 423, 433, 433, 434, 452, 495, 499, 501, 506, 507, 524, 552, 559, 577, 594], "highest_longitudinal_frequency_at_gamma_cm-1": 625, "frequencies_at_zone_boundary_cm-1": {"q = (0, 1/2, 0)": [62, 62, 64, 64, 105, 105, 167, 167, 169, 169, 194, 194, 212, 212, 248, 248, 287, 287, 350, 350, 385, 385, 402, 402, 412, 412, 417, 417, 433, 433, 445, 445, 495, 495, 514, 514, 528, 528, 565, 565, 613, 613], "q = (1/2, 1/2, 0)": [94, 94, 96, 96, 120, 120, 152, 152, 169, 169, 190, 190, 191, 191, 283, 283, 288, 288, 300, 300, 387, 387, 410, 410, 410, 410, 436, 436, 441, 441, 454, 454, 465, 465, 514, 514, 531, 531, 569, 569, 604, 604], "q = (1/2, 0, 0)": [97, 97, 98, 98, 122, 122, 154, 154, 168, 168, 185, 185, 191, 191, 278, 278, 285, 285, 310, 310, 390, 390, 407, 407, 414, 414, 436, 436, 437, 437, 441, 441, 471, 471, 500, 500, 556, 556, 575, 575, 596, 596], "q = (0, 0, 1/2)": [117, 159, 172, 181, 183, 200, 208, 208, 209, 215, 262, 267, 269, 280, 288, 292, 294, 314, 344, 353, 353, 366, 383, 388, 389, 419, 420, 422, 430, 453, 455, 463, 478, 478, 487, 508, 516, 530, 536, 538, 549, 549], "q = (0, 1/2, 1/2)": [132, 132, 183, 183, 198, 198, 207, 207, 207, 207, 265, 265, 273, 273, 287, 287, 307, 307, 350, 350, 360, 360, 390, 390, 399, 399, 421, 421, 448, 448, 463, 463, 466, 466, 494, 494, 530, 530, 538, 538, 547, 547], "q = (1/2, 1/2, 1/2)": [140, 140, 185, 185, 188, 188, 216, 216, 232, 232, 241, 241, 295, 295, 306, 306, 312, 312, 315, 315, 354, 354, 402, 402, 410, 410, 431, 431, 443, 443, 463, 463, 482, 482, 485, 485, 506, 506, 533, 533, 542, 542], "q = (1/2, 0, 1/2)": [144, 144, 182, 182, 198, 198, 207, 207, 232, 232, 242, 242, 290, 290, 299, 299, 316, 316, 319, 319, 353, 353, 409, 409, 413, 413, 433, 433, 441, 441, 460, 460, 473, 473, 497, 497, 503, 503, 528, 528, 545, 545]}, "dispersion_cm-1": {"(ζ, 0, 0)": {"ζ = 0": [0, 0, 0, 115, 117, 124, 127, 157, 180, 185, 205, 210, 213, 226, 228, 241, 279, 296, 338, 342, 381, 389, 392, 401, 410, 418, 423, 433, 433, 434, 449, 452, 495, 499, 501, 507, 524, 552, 559, 577, 592, 610], "ζ = 1/4*": [53, 55, 83, 114, 119, 128, 133, 145, 182, 187, 192, 199, 202, 214, 222, 271, 280, 292, 321, 338, 384, 390, 393, 414, 414, 416, 420, 432, 433, 436, 450, 454, 473, 494, 496, 502, 533, 559, 570, 579, 586, 609], "ζ = 1/2": [97, 97, 98, 98, 122, 122, 154, 154, 168, 168, 185, 185, 191, 191, 278, 278, 285, 285, 310, 310, 390, 390, 407, 407, 414, 414, 436, 436, 437, 437, 441, 441, 471, 471, 500, 500, 556, 556, 575, 575, 596, 596]}, "(0, ζ, 0)": {"ζ = 0": [0, 0, 0, 115, 117, 124, 127, 157, 172, 185, 208, 210, 213, 226, 228, 238, 279, 296, 342, 359, 380, 389, 392, 401, 410, 418, 421, 423, 433, 433, 434, 452, 495, 501, 506, 507, 524, 540, 559, 577, 594, 625], "ζ = 1/4*": [32, 32, 54, 91, 94, 144, 147, 147, 173, 180, 197, 211, 212, 212, 238, 246, 281, 293, 344, 356, 382, 387, 395, 405, 408, 417, 418, 419, 433, 434, 439, 450, 495, 497, 509, 513, 524, 536, 562, 571, 602, 621], "ζ = 1/2": [62, 62, 64, 64, 105, 105, 167, 167, 169, 169, 194, 194, 212, 212, 248, 248, 287, 287, 350, 350, 385, 385, 402, 402, 412, 412, 417, 417, 433, 433, 445, 445, 495, 495, 514, 514, 528, 528, 565, 565, 613, 613]}, "(0, 0, ζ)": {"ζ = 0": [0, 0, 0, 115, 117, 124, 127, 157, 172, 190, 205, 208, 210, 213, 226, 228, 279, 296, 338, 342, 380, 389, 392, 401, 410, 421, 423, 433, 433, 434, 434, 495, 499, 501, 506, 507, 524, 552, 559, 577, 587, 594], "ζ = 1/4*": [98, 104, 133, 149, 158, 165, 176, 181, 204, 216, 217, 219, 257, 259, 260, 280, 296, 313, 313, 328, 336, 353, 393, 415, 426, 429, 434, 442, 453, 453, 460, 463, 469, 476, 486, 509, 517, 536, 544, 564, 565, 574], "ζ = 1/2": [117, 159, 172, 181, 183, 200, 208, 208, 209, 215, 262, 267, 269, 280, 288, 292, 294, 314, 344, 353, 353, 366, 383, 388, 389, 419, 420, 422, 430, 453, 455, 463, 478, 478, 487, 508, 516, 530, 536, 538, 549, 549]}}, "density_of_states": {"bin_width_cm-1": 40, "percent_of_modes": [0, 1, 3, 7, 10, 8, 6, 10, 6, 3, 13, 13, 8, 7, 4, 1]}, "mean_frequency_cm-1": 348, "mean_frequency_by_element_cm-1": {"Ca": 242, "Pd": 250, "O": 425}, "debye_temperature_of_the_mean_frequency_K": 667, "widest_gap_cm-1": 0, "zero_point_energy_meV_per_atom": 64.6, "vibrational_free_energy_meV_per_atom": {"50 K": 65, "100 K": 64, "200 K": 56, "298 K": 42, "600 K": -40, "1000 K": -204}, "vibrational_entropy_J_per_K_mol_atoms": {"50 K": 0.7, "100 K": 3.4, "200 K": 10.9, "298 K": 17.8, "600 K": 33.0, "1000 K": 45.3}, "isochoric_heat_capacity_J_per_K_mol_atoms": {"50 K": 1.8, "100 K": 6.7, "200 K": 15.2, "298 K": 19.5, "600 K": 23.4, "1000 K": 24.3}, "isochoric_specific_heat_at_298_K_J_per_g_K": 0.544, "mean_on_site_force_constant_N_per_m": {"Ca": 159, "Pd": 516, "O": 182}, "rms_displacement_along_one_axis_at_298_K_Å": {"Ca": 0.076, "Pd": 0.055, "O": 0.075}, "rms_displacement_along_one_axis_at_0_K_Å": {"Ca": 0.045, "Pd": 0.029, "O": 0.054}, "rms_displacement_by_axis_at_298_K_Å": {"Ca": {"a": 0.072, "b": 0.088, "c": 0.065}, "Pd": {"a": 0.058, "b": 0.057, "c": 0.051}, "O": {"a": 0.075, "b": 0.078, "c": 0.071}}}, "structure": {"cell": {"a": 5.756, "b": 9.422, "c": 3.204}, "sites": [["Ca", "4g", 0.0825, 0.3151, 0], ["Pd", "2b", 0, 0, 0.5], ["O", "4g", 0.213, 0.0488, 0], ["O", "4h", 0.1334, 0.8029, 0.5]], "relaxed_in": "r²SCAN", "starting_structure": "a calculated one from the Open Quantum Materials Database"}, "ground_state": {"method": "r²SCAN", "program": "dft", "energy_above_hull_meV_per_atom": 0, "magnetic_order": "none"}, "notes_on_the_results": {"notes": ["The zone's boundary is listed only where a wave doubles the cell. The softest mode there has 39% of its kinetic energy on Pd, 35% on Ca and 26% on O, and moves the atoms mostly along a.", "The spectrum has no gap wider than 6 cm⁻¹.", "The remaining notes are on the crystal's structure and ground state.", "In our tests on compounds of Rh, Ir, Pd, Pt or Au with oxygen or a halogen, so narrow a gap in r²SCAN was typically 45 to 65% narrower than HSE06's, which may itself be too wide."]}, "run_times": {"this_property": ["r²SCAN single point (14 atoms, 192 k-points): 18 s on 4 vCPUs (AMD EPYC).", "r²SCAN single point, 84 runs: from 6 s (14 atoms, 192 k-points) to 59 s (56 atoms, 48 k-points) on 16 vCPUs, summing to 41 min.", "r²SCAN DFPT permittivity and Born charges with their ground state (14 atoms, 120 k-points, further k-points of its own for the field's response): 25 s on 16 vCPUs (AMD EPYC).", "phonopy, phonon spectrum and thermal properties from given force constants (14 atoms): 5 s on 4 vCPUs (Intel Xeon).", "phonopy, phonon density of states from given force constants (14 atoms): 3 s on 4 vCPUs (Intel Xeon).", "phonopy, phonon dispersion from given force constants (14 atoms): 1 s on 4 vCPUs (Intel Xeon).", "Together these used 11 vCPU-hours."]}}